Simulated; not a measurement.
{"formula": "BaTa2O6", "space_group": "P4/mmm", "property": "Bader charges", "method": {"name": "r²SCAN, with Bader's analysis of the density", "program": "our DFT code", "known_error": "In our tests on over 100 crystals, our DFT code's and VASP's mean charges of an element differed by 0.01 e in the median, and by about 0.3 e at most, in perchlorates, where our DFT code's match a calculation with all the electrons."}, "notes": ["Sites are numbered by element in the order of the structure's list, and are given only where an element's atoms differ by 0.05 e or more.", "A Bader charge is not an oxidation state: in a salt it's usually smaller, and in an alloy it also counts how the atoms share the space.", "Our own script averages the atoms' charges, and gives any maximum of the density on a bond between two like atoms of a non-metal or metalloid to those atoms.", "The values leave out spin–orbit coupling.", "The remaining notes are on the crystal's structure and ground state.", "The gap in r²SCAN is typically 20 to 30% too narrow, by our tests."], "structure": {"cell": {"a": 3.966, "c": 8.086}, "sites": [["Ba", "1a", 0, 0, 0], ["Ta", "2h", 0.5, 0.5, 0.265], ["O", "1c", 0.5, 0.5, 0], ["O", "1d", 0.5, 0.5, 0.5], ["O", "4i", 0, 0.5, 0.243]], "relaxed_in": "r²SCAN", "starting_structure": "a calculated one from the Open Quantum Materials Database"}, "values": {"mean_charges_e": {"Ba": 1.58, "Ta": 3.05, "O": -1.28}, "charges_of_unlike_sites_e": {"O1": -1.38, "O2": -1.18, "O3": -1.28}, "mean_basin_volumes_Å3": {"Ba": 19.7, "Ta": 9.2, "O": 14.3}}, "ground_state": {"method": "r²SCAN", "program": "our DFT code", "energy_above_hull_meV_per_atom": 56, "magnetic_order": "none"}, "notes_on_the_results": {"notes": ["The basins leave out 3% of the cell, where the density is under 0.001 electrons per bohr³.", "The remaining notes are on the crystal's structure and ground state.", "The crystal lies 56 meV per atom above another structure of this formula, one built by analogy with a form of BaNb₂O₆, in space group Pbam."]}, "run_times": {"this_property": ["Our DFT code, r²SCAN single point with Bader charges (9 atoms, 294 k-points): 6 s on 4 vCPUs (AMD EPYC)."]}}